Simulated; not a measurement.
{"formula": "RbBi2Cl7", "space_group": "Cmmm", "property": "refractive index and optical absorption", "method": {"name": "r²SCAN with spin–orbit coupling, by independent particles, with the shift that would give HSE06's gap without the coupling, and without excitons, local fields or phonons", "program": "dft", "known_error": "In our tests it missed 15 measured gaps of compounds of Tl, Pb or Bi by 0.4 eV on average, mostly too low, and eight refractive indices were 4% too high."}, "notes": ["Each transition is smeared by 0.1 eV, which limits how well an onset is placed.", "The remaining notes are on the crystal's structure and ground state.", "Without spin–orbit coupling, the gap in r²SCAN+rVV10 of a compound of Pb, Bi or Po can be far wider than the real one, as it is in PbTe and Bi₂Te₃.", "With spin–orbit coupling a gap in r²SCAN+rVV10 is usually too narrow, so it needn't be nearer the real one than the gap without."], "caution": "The crystal's structure or ground state is in some doubt; see the notes after the results.", "values": {"refractive_index_at_long_wavelengths": 2.18, "electronic_permittivity": 4.76, "refractive_index_at_589_nm": 2.59, "refractive_index_at_589_nm_by_polarisation": {"along a": 2.33, "along b": 2.51, "along c": 2.91}, "birefringence_at_long_wavelengths": 0.139, "birefringence_at_589_nm": 0.584, "abbe_number": null, "onset_of_direct_absorption_at_1_per_μm_eV": 2.16, "onset_above_band_gap_eV": 0.09, "onset_of_direct_absorption_at_10_per_μm_eV": 2.36, "direct_absorption_at_589_nm_per_μm": 0, "efficiency_of_an_ideal_solar_cell_0.5_μm_thick_by_direct_absorption_percent": 18.3}, "structure": {"cell": {"a": 8.647, "b": 13.656, "c": 5.359}, "sites": [["Rb", "2a", 0, 0, 0], ["Bi", "4j", 0, 0.298, 0.5], ["Cl", "2c", 0.5, 0, 0.5], ["Cl", "4i", 0, 0.2762, 0], ["Cl", "8q", 0.1875, 0.135, 0.5]], "relaxed_in": "r²SCAN+rVV10", "starting_structure": "a calculated one from the Alexandria database"}, "ground_state": {"method": "r²SCAN+rVV10", "program": "dft", "energy_above_hull_meV_per_atom": 57, "magnetic_order": "none"}, "notes_on_the_results": {"notes": ["Every transition is moved up by 0.43 eV, which without the coupling would make the least direct gap 2.95 eV, as in HSE06. The coupling narrows r²SCAN's least direct gap by 0.79 eV, to 1.73 eV, which the shift makes 2.16 eV. It narrows r²SCAN's band gap by 0.58 eV, and the same change turns the 2.65 eV in HSE06 into 2.08 eV.", "The polarisations' onsets lie close together: their spread, from where one reaches 1 per μm to where all do, is 0.06 eV.", "Up to 9 eV, the mean ε₂, smoothed by 0.1 eV, has peaks of 2.7 at 2.5 eV, 4.0 at 3.7 eV and 5.1 at 4.5 eV.", "The mean index doesn't rise from 656 nm to 486, where it is 2.42 and 2.39, so it has no Abbe number.", "Sunlight (AM1.5G) offers 13.0 mA/cm² above the band gap of 2.08 eV, of which a film 500 nm thick on a mirror, with no reflection at its front, absorbs 11.2 by direct transitions. With only the radiative loss of a perfect absorber with that gap, a film's efficiency would be 18.3%.", "Without the coupling, by the same functional and shift, absorption would reach 1 per μm at 2.95 eV, which is 0.30 eV above its band gap of 2.65 eV; the spread between polarisations would be 0.57 eV; the index at 589 nm would be 2.21; the Abbe number would be 9.0; a film's efficiency would be 4.6%.", "The remaining notes are on the crystal's structure and ground state.", "The crystal lies 57 meV per atom above another structure of this formula, one built by analogy with a form of TlBi₂Cl₇, in space group P-1."]}, "run_times": {"this_property": ["r²SCAN single point, 2 runs (10 atoms): 9 s (32 k-points) and 21 s (120 k-points) on 4 vCPUs (Intel Xeon).", "r²SCAN single point with band energies, 2 runs (10 atoms, 32 k-points): 20 s (bands at 60 k-points) and 21 s (bands at 31 k-points) on 4 vCPUs (Intel Xeon).", "HSE06 single point with band energies (10 atoms, 45 k-points, bands at 6 k-points): 21 s on 16 vCPUs (AMD EPYC).", "r²SCAN+SOC single point with band energies (10 atoms, 32 k-points, with a search for the band edges over many further k-points): 20 s on 16 vCPUs (Intel Xeon).", "r²SCAN+SOC single point with independent-particle optics (10 atoms, 90 k-points, 2,430-point k-mesh for the optics, 200 bands): 7.5 min on 16 vCPUs (Intel Xeon).", "r²SCAN single point with independent-particle optics (10 atoms, 90 k-points, 2,430-point k-mesh for the optics, 100 bands): 44 s on 16 vCPUs (Intel Xeon).", "r²SCAN single point with independent-particle optics (10 atoms, 48 k-points, 12-point k-mesh for the optics, 100 bands, k·p interpolation between the k-points): 60 s on 4 vCPUs (Intel Xeon).", "Together these used 2.5 vCPU-hours."]}}